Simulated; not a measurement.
{"formula": "Sc6Bi5Te", "space_group": "C2/m", "property": "orbital make-up of the electronic states", "method": {"name": "r²SCAN+rVV10, with Löwdin's projections of the states", "program": "our DFT code", "known_error": "In our tests on 61 crystals, our DFT code and VASP agreed within 0.05 eV on a centre and 1 point on a share nine times in ten, but another choice of orbitals often changes a share by 10 to 60% of itself, and typically moves a centre by 0.1 eV, or by 0.3 for an early metal's d and 0.7 for a metal's p."}, "notes": ["Our DFT code projects the states on free atoms' orbitals, made orthogonal by Löwdin's method, and our own script averages over energy, so counts and shares are approximate.", "A shell's centre is the mean energy of the middle 80% of its filled states, over all its element's atoms, and its marks are the means around their 10% and 90% points. Its count includes its share of the bonds, so a formally empty shell has one too.", "Energies are from the Fermi level, and states are counted down to −17 eV. A shell may have gaps between its marks, so its centre is a mean and needn't be a level. Weight in a distant band can pull a mark far out, and the centre too.", "Densities of states are of both spins, and are converged to about 5%, except beside narrow peaks and in dips. Those at the Fermi level are averaged over about 0.1 eV, so beside a steep edge they take in its tail.", "The rest of the states lies in shells that aren't named, such as most elements' outer s, or in no orbital, as between the atoms. Most metals' empty p shells aren't projected on, so their neighbours' counts and shares take in part of that weight.", "The d shell of Sc is wide enough to take in part of the neighbours' states, so its weight in the filled states and at the Fermi level can be too high.", "These states are calculated without spin–orbit coupling, which would split Bi 6p and Te 5p."], "values": {"filled_shells": {"Sc 3d": {"electrons_per_atom": 1.8, "centre_eV": -2.5, "lower_mark_eV": null, "upper_mark_eV": -0.8}, "Bi 6s": {"electrons_per_atom": 1.7, "centre_eV": -11.37, "lower_mark_eV": -11.9, "upper_mark_eV": -10.4}, "Bi 6p": {"electrons_per_atom": 4.0, "centre_eV": -2.84, "lower_mark_eV": -4.6, "upper_mark_eV": -1.6}, "Te 5s": {"electrons_per_atom": 1.7, "centre_eV": -12.59, "lower_mark_eV": -12.8, "upper_mark_eV": -11.3}, "Te 5p": {"electrons_per_atom": 4.7, "centre_eV": -4.28, "lower_mark_eV": -5.2, "upper_mark_eV": -2.6}}, "states_at_the_fermi_level_per_eV_per_atom": 0.26, "mean_states_per_eV_per_atom_in_ranges_from_the_fermi_level": {"−1.5 to 0 eV": 0.21, "−0.3 to 0 eV": 0.2, "0 to 0.3 eV": 0.35, "0 to 1.5 eV": 1.3}, "shares_at_the_fermi_level_percent": {"Sc 3d": 82, "Bi 6p": 10, "Te 5p": 1, "the rest": 6}, "states_at_the_fermi_level_per_eV_per_atom_of_its_element": {"Sc 3d": 0.42, "Bi 6s": 0.001, "Bi 6p": 0.064, "Te 5s": 0.001, "Te 5p": 0.042}}, "structure": {"cell": {"a": 7.298, "b": 12.656, "c": 7.299, "beta": 109.45}, "sites": [["Sc", "4i", 0.2486, 0, 0.7513], ["Sc", "8j", 0.2488, 0.1675, 0.249], ["Bi", "2a", 0, 0, 0], ["Bi", "4g", 0, 0.3338, 0], ["Bi", "4h", 0, 0.1667, 0.5], ["Te", "2d", 0, 0.5, 0.5]], "relaxed_in": "r²SCAN+rVV10", "starting_structure": "a calculated one from the Alexandria database"}, "ground_state": {"method": "r²SCAN+rVV10", "program": "our DFT code", "energy_above_hull_meV_per_atom": 5, "magnetic_order": "none"}, "notes_on_the_results": {"notes": ["Part of Sc 3d lies far down, among the s bands, which pull its lower mark down to −6.8 eV, so that isn't given as a value.", "Within 1.5 eV of the Fermi level the density of states, per eV and atom and averaged over about 0.1 eV, is highest (3.00) at +1.40 eV. Within 1.5 eV of the Fermi level it is lowest (0.11) at −0.70 eV."]}, "run_times": {"this_property": ["Our DFT code, r²SCAN+rVV10 single point with density of states (12 atoms, 180 k-points, 1,210-point k-mesh for the density of states): 53 s on 16 vCPUs (AMD EPYC)."]}}